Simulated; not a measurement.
{"formula": "Dy3CuSiSe7", "space_group": "P6_3", "property": "orbital make-up of the electronic states", "method": {"name": "r²SCAN, with Löwdin's projections of the states", "program": "our DFT code", "known_error": "In our tests on 61 crystals, our DFT code and VASP agreed within 0.05 eV on a centre and 1 point on a share nine times in ten, but another choice of orbitals often changes a share by 10 to 60% of itself, and typically moves a centre by 0.1 eV, or by 0.3 for an early metal's d and 0.7 for a metal's p."}, "notes": ["Our DFT code projects the states on free atoms' orbitals, made orthogonal by Löwdin's method, and our own script averages over energy, so counts and shares are approximate.", "A shell's centre is the mean energy of the middle 80% of its filled states, over all its element's atoms, and its marks are the means around their 10% and 90% points. Its count includes its share of the bonds, so a formally empty shell has one too.", "Energies are from the valence-band top, and states are counted down to −12 eV, or −17 for Dy 5d, Si 3p and Se 4p. A shell may have gaps between its marks, so its centre is a mean and needn't be a level. Weight in a distant band can pull a mark far out, and the centre too.", "The shares of the highest filled and the lowest empty state are means over any states that are degenerate with them. Those within 0.3 eV can differ, since a flatter band nearby can outweigh that state.", "The rest of the states lies in shells that aren't named, such as most elements' outer s, or in no orbital, as between the atoms. Most metals' empty p shells aren't projected on, so their neighbours' counts and shares take in part of that weight.", "The d shell of Dy is wide enough to take in part of the neighbours' states, so its weight in the filled states can be too high.", "These states are calculated without spin–orbit coupling, which would split Se 4p.", "The remaining notes are on the crystal's structure and ground state.", "Dy is calculated as trivalent, with its 4f electrons held in the core, so their moment and levels are left out. Its PAW file is pslibrary's, regenerated with an added f projector that was set by agreement with VASP.", "r²SCAN puts Cu's and Ag's filled d levels too high, so such a compound's gap is typically 0.6 to 1.1 eV too narrow, and can close."], "structure": {"cell": {"a": 10.275, "c": 6.025}, "sites": [["Dy", "6c", 0.135, 0.3566, 0], ["Cu", "2a", 0, 0, 0.4453], ["Si", "2b", "1/3", "2/3", 0.5902], ["Se", "2b", "1/3", "2/3", 0.216], ["Se", "6c", 0.101, 0.2606, 0.4628], ["Se", "6c", 0.1006, 0.5778, 0.7431]], "relaxed_in": "r²SCAN", "starting_structure": "a calculated one from the Materials Project"}, "values": {"filled_shells": {"Dy 5d": {"electrons_per_atom": 1.8, "centre_eV": null, "lower_mark_eV": null, "upper_mark_eV": -0.9}, "Cu 3d": {"electrons_per_atom": 9.7, "centre_eV": -1.81, "lower_mark_eV": -3.3, "upper_mark_eV": -0.6}, "Si 3p": {"electrons_per_atom": 2.3, "centre_eV": null, "lower_mark_eV": null, "upper_mark_eV": -2.5}, "Se 4p": {"electrons_per_atom": 4.6, "centre_eV": -2.68, "lower_mark_eV": -4.9, "upper_mark_eV": -0.8}}, "shares_within_0.3_eV_of_the_valence_band_top_percent": {"Se 4p": 65, "Cu 3d": 24, "Dy 5d": 8, "the rest": 3}, "shares_within_0.3_eV_of_the_conduction_band_bottom_percent": {"Dy 5d": 78, "Se 4p": 6, "Si 3p": 2, "the rest": 13}, "shares_of_the_highest_filled_state_percent": {"Se 4p": 70, "Cu 3d": 22, "Dy 5d": 5, "Si 3p": 1, "the rest": 3}, "shares_of_the_lowest_empty_state_percent": {"Dy 5d": 80, "Se 4p": 4, "Si 3p": 3, "the rest": 13}}, "ground_state": {"method": "r²SCAN", "program": "our DFT code", "energy_above_hull_meV_per_atom": 0, "magnetic_order_without_4f_moments": "none"}, "notes_on_the_results": {"notes": ["Part of Dy 5d lies far down, among the s bands, which pull its lower mark down to −11.4 eV, and can pull its centre too, which comes out at −3.39 eV, so neither is given as a value.", "Part of Si 3p lies far down, among the s bands, which pull its lower mark down to −13.1 eV, and can pull its centre too, which comes out at −6.40 eV, so neither is given as a value."]}, "run_times": {"this_property": ["Our DFT code, r²SCAN single point with density of states (24 atoms, 36 k-points, 441-point k-mesh for the density of states): 93 s on 16 vCPUs (AMD EPYC)."]}}